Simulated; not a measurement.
{"formula": "Sr4MnF10", "space_group": "I4/m", "property": "magnetic ground state among collinear orders", "method": {"name": "r²SCAN+U (U = 1.7 eV on Mn)", "program": "dft", "known_error": "On oxides and halides with a U in our tests, it told rightly whether a magnet has a net moment or is an antiferromagnet in 158 of 184, missed measured ordered moments by 0.3 μB on average, and gave an order to 10 of 11 that really have none. Its competing phases and elements may have used one too. Put on one zero, their energies agreed within 0.13 meV per atom in nine of ten, but about one magnetic run in fifty ended in another state."}, "notes": ["The moments are spins alone, and a site's is that within a sphere whose radius is about 0.4 of its atom's shortest bond.", "In our tests on five chlorides and bromides, the gap in r²SCAN with a U was up to 1.5 eV too narrow. We have tested no fluoride, whose gap may be several eV too narrow."], "caution": "Some of these results are doubtful; see the notes after them.", "structure": {"cell": {"a": 8.957, "c": 5.677}, "sites": [["Sr", "8h", 0.2035, 0.3988, 0], ["Mn", "2a", 0, 0, 0], ["F", "4d", 0, 0.5, 0.25], ["F", "16i", 0.0956, 0.1896, 0.2362]], "relaxed_in": "r²SCAN+U (U = 1.7 eV on Mn)", "starting_structure": "a calculated one from the Alexandria database"}, "values": {"magnetic_order": "ferromagnetic", "kind_of_order_is_decided_in_this_method": false, "net_moment_μB_per_formula_unit": 5.0, "magnetisation_T": 0.26, "site_moments_μB": {"Mn": 4.48}}, "ground_state": {"method": "r²SCAN+U", "program": "dft", "energy_above_hull_meV_per_atom": 35}, "notes_on_the_results": {"notes": ["The lowest orders that were compared lie within 1 meV per magnetic atom of each other, so in this method the crystal would order only below about 10 K, if at all, unless other pairs of spins couple more strongly.", "The magnetic order is undecided, since the lowest states are too close to rank with confidence. One of them has opposed spins and no net moment, and the values are for another.", "This is the lowest state found from four collinear starts. With the full k-points, and relaxed only where that promised a gain, the best other state, in which the share of Mn–Mn pairs that are opposed is all at 5.68 Å and half at 6.94 Å, lies within 0.1 meV per Mn of it. The gap depends on the order: in r²SCAN+U and on the same k-points, another state, with opposed spins and no net moment, has a gap that is 0.24 eV wider."]}}